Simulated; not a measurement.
{"property": "binding of a point defect to a dislocation", "host": "SiC", "host_structure": "zinc-blende", "dislocation": "Lomer edge dislocation", "burgers_vector": "1/2⟨110⟩, 3.08 Å long", "line": "⟨110⟩", "glide_plane": "{001}", "core": "Si core", "form": "5/7 ring (rings as seen along the line)", "defect": "Al in place of Si", "series": ["Substitutes for Si, and its vacancy, at the Lomer edge dislocation (Si core) in 3C-SiC, by defect", "Al in place of Si at the dislocations of 3C-SiC, by dislocation"], "definition": "The defect's energy in the perfect crystal less that at its best place found at the core, each over the same cell without it, so that a positive value means attraction. The defect is defined by the atoms added and removed, and may take any shape. The main value has the Fermi level at the middle of each method's own gap, and on each side the charge that HSE06 makes stable there, among those found. The cores' own bands keep their filling.", "cell": "A periodic cell of 560 atoms, 12.3 Å long along the line, has two straight dislocations of opposite sign. Each lies 15 Å from the nearest other, and the cell was strained to cancel its mean stress, except along the line. The two cores are chemically unlike. One dislocation takes the defect.", "method": "Plane-wave PAW DFT in our DFT code, at 0 K, with no vibrations or spin–orbit coupling. Every run has a cutoff of 330 eV (the middle of its fade, and below the program's default for many elements) and Gaussian smearing of 0.01 eV. r²SCAN relaxed the structures, at its own lattice. The values in HSE06 and a dielectric-dependent r²SCAN hybrid (15.3% exact exchange, which is 1/ε∞ in r²SCAN) are single points on those. Each supercell's energy follows our DFT code's search for lower electronic states, magnetic ones included. The reference is a perfect supercell of 576 atoms with the same length along the line. Forces are under 0.02 eV/Å, at the k-point (¼, ¼, ¼). Charged cells have Kumagai and Oba's correction, with r²SCAN's static permittivity (a mean of 9.8), and the two cells are aligned by the potential at the atoms farthest from the cores. A charge counts only where our own test finds its carriers bound to the defect, and not spread through the cell or along a core. A carrier that only a hybrid's own relaxation would trap is missed.", "search": "At the core the learned potential PET-MAD made 53 relaxations, from unlike sites and from random leaps. At each charge of the main search another learned potential relaxed 30 starts. DFT relaxed 11 structures: the lowest of those and some sites picked for their strain or bonding, and at other charges its own lowest and some with a bond opened. The perfect crystal was searched likewise, with 3 in DFT.", "known_errors": "This kind of calculation missed its small check against measurements. In Si, r²SCAN binds neutral O 44% and neutral B 90% more strongly than measured, and neutral Au 53% more weakly, though measurements average over sites. A weaker check of sites, mostly against images of nitride alloys, passed with 9 of 10: in eight cases in GaN, AlN and diamond (four from one experiment) r²SCAN puts the solute on the observed side of the core, as its size alone would, and in GaN it picks the dislocation that gathers more Al, but not the one that gathers more Mg. Binding energies in other hosts, and the charge levels, are unchecked. In 15 repeats, a cell with 1.8 times the atoms changed r²SCAN's binding by 0.025 eV (3%) on average, and by up to 0.08 eV (20%) for a charged dopant in GaAs. In 5, a longer line changed it by 0.016 eV (1%) on average. In 29 random cases, two searches from different seeds, one twice as wide and neither with exchanges of atoms, gave main values within 0.05 eV in 25. For a vacancy and an interstitial in SiC they differed by 0.6 and 0.7 eV (19 and 66%). In 6 cases the energy at some charge differed by over 0.1 eV, so the other charges and the levels are less sure. On 67 bindings in 14 semiconductors, r²SCAN in VASP differed by 0.024 eV (2%) on average, and at most by 0.18 eV (43%), for Cu in InP. That leaves out five in which VASP ended in another spin state, and those in which it gave no value. In 58 tests of r²SCAN, PBEsol and RPBE on small cells, these settings gave forces within 0.5% of those at 600 eV with the default cores.", "doubts": ["Some of these results are doubtful; see the notes after them."], "charge": {"at_the_core": -1, "in_the_perfect_crystal": -1}, "binding_energy_eV": {"r²SCAN": 0.69, "HSE06": 0.73, "dielectric-dependent r²SCAN hybrid": 0.72}, "agreement": "All find attraction. They span 0.04 eV, or 6% of their mean size.", "by_charge": {"+1": {"r²SCAN at the core": "leaves holes in a band", "r²SCAN in the perfect crystal": "leaves holes in a band"}, "0": {"r²SCAN at the core": "4 C at 2.00–2.24 Å, 1.0 μB, but not stable while the clean core is neutral, so the core itself may hold these carriers", "r²SCAN in the perfect crystal": "leaves holes in a band"}, "−1": {"r²SCAN at the core": "4 C at 2.00–2.26 Å, 0.0 μB", "r²SCAN in the perfect crystal": "4 C at 1.97–1.98 Å, 0.0 μB", "binding_eV": {"r²SCAN": 0.69, "HSE06": 0.73}}}, "charge_levels": {"about": "Transitions between the charges that count, in eV above the perfect crystal's valence edge, so with no shallow, hydrogen-like ones. HSE06 has only the charges that r²SCAN makes stable in or near its gap, at the core or in the crystal. The core's are given only within the window in which the clean core stays neutral, as judged by the clean array's bands and by opening a bond to trap two carriers.", "r²SCAN": {"crystal's_gap": 1.72, "in_the_perfect_crystal": "none found", "window": [0.34, 1.66], "at_the_core": "none found", "binding_eV_with_the_Fermi_level_at_the_window's_ends": [0.69, 0.69]}, "HSE06": {"crystal's_gap": 2.23, "in_the_perfect_crystal": "none found", "window": [0.34, 2.18], "at_the_core": "none found", "binding_eV_with_the_Fermi_level_at_the_window's_ends": [0.74, 0.73]}}, "by_place": {"about": "r²SCAN's binding at each unlike place that it relaxed, with the charge −1 there and in the perfect crystal. ", "columns": ["x from the core's middle (Å)", "y", "the clean site's volume (% over the crystal's)", "nearest atoms", "binding (eV)"], "rows": [[-1.9, 0.3, 14.5, "4 C at 2.00–2.26 Å", 0.69], [0.0, 2.4, 12.6, "4 C at 2.04–2.10 Å", 0.55], [-3.3, 2.6, 5.4, "4 C at 1.99–2.07 Å", 0.21], [-7.8, 4.9, 0.0, "4 C at 1.95–2.00 Å", 0.0, "between the dislocations"], [-1.2, -2.2, 13.5, "3 C + 1 Si at 1.89–2.34 Å", -0.68], [0.0, -4.4, -11.1, "4 C at 1.90–1.92 Å", -0.72]]}, "structures_in_r²SCAN": {"about": "Of the main states. Atoms are given in Å from the guest, with z along the line, and at the core y normal to {001}. The crystal's nearest neighbours are 1.89 Å apart. A Löwdin charge depends on its basis, and suits only a comparison of the two places.", "clean_core": {"period_ang": 3.08, "in_6.16_ang_of_line": {"rings_of_3_4_5_or_7_atoms": {"5": 4, "7": 4}, "atoms_without_their_four_usual_neighbours": {"Si bonded to 3 C and 1 Si": 4}}, "shortest_and_longest_bonds_ang": {"Si–C": [1.8, 2.18], "Si–Si": [2.3, 2.3]}, "least_and_greatest_bond_angle_deg": [97, 129]}, "at_the_core": {"ang_from_the_core's_middle": 1.9, "side": "level with its middle", "clean_site's_Voronoi_volume_percent_over_the_crystal's": 14.5, "clean_site's_neighbours": {"C": 4}, "electron's_potential_energy_at_the_clean_site_over_the_far_atoms'_eV": -0.41, "nearest_atoms": "4 C at 2.00–2.26 Å", "ang_off_its_site": 0.05, "host_atoms_that_moved_over_0.3_bonds": 0, "Lowdin_charge_e": 0.79, "moment_added_to_the_cell_muB": 0.0, "charge_correction_eV": 0.09, "atoms": ["Al 0.00 0.00 0.00", "C -0.44 -1.12 -1.60", "C -0.44 -1.12 1.60", "C -1.58 1.24 0.00", "C 2.04 0.99 0.00", "Si 0.73 -2.49 -1.55", "Si 0.73 -2.48 1.55", "Si -0.09 -0.04 -3.07", "Si -0.09 -0.04 3.08", "Si -1.40 2.30 -1.52", "Si -1.40 2.30 1.52", "Si -3.23 0.17 0.00", "Si 1.94 2.13 -1.53", "Si 1.94 2.13 1.53", "Si -2.10 -2.11 -1.55", "Si -2.10 -2.11 1.55"]}, "in_the_perfect_crystal": {"nearest_atoms": "4 C at 1.97–1.98 Å", "ang_off_its_site": 0.0, "host_atoms_that_moved_over_0.3_bonds": 0, "Lowdin_charge_e": 0.82, "moment_added_to_the_cell_muB": 0.0, "charge_correction_eV": 0.1, "atoms": ["Al 0.00 0.00 0.00", "C 0.93 -0.66 1.61", "C 0.93 -0.66 -1.61", "C 0.00 1.98 0.00", "C -1.86 -0.66 0.00", "Si 0.01 -0.01 3.08", "Si 0.01 -0.01 -3.08", "Si -1.79 -2.50 0.00", "Si 1.76 2.52 0.00", "Si -0.88 2.52 1.53", "Si -2.67 -0.01 1.53", "Si 0.90 -2.50 -1.55", "Si 2.66 -0.01 -1.55", "Si -2.67 -0.01 -1.53", "Si 0.90 -2.50 1.55", "Si -0.88 2.52 -1.53", "Si 2.66 -0.01 1.55"]}}, "notes_on_the_results": {"doubts": ["So whatever happens over about 5 Å from a core may owe more to the cell than to a lone dislocation."]}, "run_times": ["r²SCAN relaxation of the host alone in the dipole's cell, with a search for lower electronic states, in our DFT code (560 atoms): 261 s on 16 vCPUs (AMD EPYC).", "a search of a defect's sites and shapes, with the learned potential PET-MAD, 2 runs (560 to 576 atoms): 168 to 274 s each on 16 vCPUs (Intel Xeon).", "r²SCAN relaxation of the defect in the dipole's cell, with a search for lower electronic states, in our DFT code, 11 runs (560 atoms): 17 to 53 s each on one H100.", "relaxations with a learned potential, and not DFT, 6 runs (560 to 576 atoms): 5 to 7 s each on one shared H100.", "HSE06 single point of the defect in the dipole's cell, with a search for lower electronic states, in our DFT code, 2 runs (560 atoms): 29 to 36 s each on one H100.", "HSE06 single point of the host alone in the dipole's cell, with a search for lower electronic states, in our DFT code (560 atoms): 32 s on one H100.", "r²SCAN relaxation of carriers that the clean core traps, in the dipole's cell, with a search for lower electronic states, in our DFT code, 2 runs (560 atoms): 277 to 365 s each on 16 vCPUs (AMD EPYC).", "dielectric-dependent r²SCAN hybrid single point of the defect in the dipole's cell, with a search for lower electronic states, in our DFT code (560 atoms): 38 s on one H100.", "dielectric-dependent r²SCAN hybrid single point of the host alone in the dipole's cell, with a search for lower electronic states, in our DFT code (560 atoms): 39 s on one H200.", "r²SCAN relaxation of the host alone in the perfect supercell, with a search for lower electronic states, in our DFT code (576 atoms): 245 s on 16 vCPUs (AMD EPYC).", "r²SCAN relaxation of the defect in the perfect supercell, with a search for lower electronic states, in our DFT code, 3 runs (576 atoms): 292 to 1,151 s each on 16 vCPUs (AMD EPYC).", "HSE06 single point of the defect in the perfect supercell, with a search for lower electronic states, in our DFT code (576 atoms): 38 s on one H200.", "HSE06 single point of the host alone in the perfect supercell, with a search for lower electronic states, in our DFT code (576 atoms): 29 s on one H200.", "dielectric-dependent r²SCAN hybrid single point of the defect in the perfect supercell, with a search for lower electronic states, in our DFT code (576 atoms): 40 s on one H100.", "dielectric-dependent r²SCAN hybrid single point of the host alone in the perfect supercell, with a search for lower electronic states, in our DFT code (576 atoms): 36 s on one H200."]}